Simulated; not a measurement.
{"formula": "CaAu", "space_group": "Cmcm", "property": "shifts of the vibrations at Γ with pressure", "method": {"name": "harmonic modes at Γ, from force constants by perturbation theory in r²SCAN, in cells with 2% less and more volume, with the shape and atoms relaxed", "program": "The DFT code, with our own scripts for the modes and their slopes", "known_error": "In our only test on a metal, Sb, the slope was nearly twice the measured one, while in 14 insulators without moments, half of 62 measured slopes, all under 10 cm⁻¹ per GPa, were met within 0.4."}, "notes": ["A Grüneisen parameter is −d ln ν/d ln V, and a slope is that times the frequency over the bulk modulus, both at zero pressure and 0 K.", "In our tests, two codes' Grüneisen parameters differed by up to 0.15 for lines above 170 cm⁻¹, and mostly by up to 0.4 for those from 90 to 150, and none under 90 was compared. For a line near 90 cm⁻¹ that pressure softens fast, they were −5.9 and −4.4.", "In our tests on 20 non-magnetic metals in r²SCAN, 1.5 times the k-points along each axis changed the highest line's Grüneisen parameter by 3% or less in 18, and by 10 and 14% in the other two.", "The k-points can move a metal's low modes far: in our tests a denser mesh raised one by half in one metal, and made a large imaginary one real in another.", "The values leave out spin–orbit coupling."], "caution": "Some of these results are doubtful; see the notes after them.", "values": {"highest_mode_slope_cm-1_per_GPa": 5.5, "highest_mode_gruneisen_parameter": 1.5, "least_gruneisen_parameter_of_modes_from_50_cm-1": 1.0, "modes": [{"frequency_cm-1": 62, "symmetry": "B1g", "allowed_in": "Raman", "gruneisen_parameter": 1.1, "slope_cm-1_per_GPa": 1.3, "kinetic_energy_and_motion": "Au 99%"}, {"frequency_cm-1": 78, "symmetry": "B3g", "allowed_in": "Raman", "gruneisen_parameter": 1.0, "slope_cm-1_per_GPa": 1.4, "kinetic_energy_and_motion": "Au 92%"}, {"frequency_cm-1": 79, "symmetry": "Ag", "allowed_in": "Raman", "gruneisen_parameter": 1.0, "slope_cm-1_per_GPa": 1.5, "kinetic_energy_and_motion": "Au 97%"}, {"frequency_cm-1": 134, "symmetry": "B1u", "allowed_in": "infrared", "gruneisen_parameter": 2.4, "slope_cm-1_per_GPa": 6.1, "kinetic_energy_and_motion": "Ca 83%, Au 17%"}, {"frequency_cm-1": 139, "symmetry": "B2u", "allowed_in": "infrared", "gruneisen_parameter": 2.2, "slope_cm-1_per_GPa": 5.9, "kinetic_energy_and_motion": "Ca 83%, Au 17%"}, {"frequency_cm-1": 140, "symmetry": "B3u", "allowed_in": "infrared", "gruneisen_parameter": 2.0, "slope_cm-1_per_GPa": 5.4, "kinetic_energy_and_motion": "Ca 83%, Au 17%"}, {"frequency_cm-1": 152, "symmetry": "B1g", "allowed_in": "Raman", "gruneisen_parameter": 1.6, "slope_cm-1_per_GPa": 4.7, "kinetic_energy_and_motion": "Ca 99%"}, {"frequency_cm-1": 171, "symmetry": "B3g", "allowed_in": "Raman", "gruneisen_parameter": 1.84, "slope_cm-1_per_GPa": 6.1, "kinetic_energy_and_motion": "Ca 92%"}, {"frequency_cm-1": 192, "symmetry": "Ag", "allowed_in": "Raman", "gruneisen_parameter": 1.5, "slope_cm-1_per_GPa": 5.5, "kinetic_energy_and_motion": "Ca 97%"}], "bulk_modulus_GPa": 52, "percent_change_of_axes_for_1_percent_of_volume": {"a": 0.53, "b": 0.26, "c": 0.21}}, "structure": {"cell": {"a": 3.99, "b": 11.037, "c": 4.58}, "sites": [["Ca", "4c", 0, 0.14, 0.25], ["Au", "4c", 0, 0.4197, 0.25]], "relaxed_in": "r²SCAN", "starting_structure": "a calculated one from the Materials Project"}, "ground_state": {"method": "r²SCAN", "program": "dft", "energy_above_hull_meV_per_atom": 0, "magnetic_order": "none"}, "notes_on_the_results": {"notes": ["If it's really a metal, free electrons largely hide the infrared lines.", "A separate calculation of its harmonic spectrum, by frozen waves, found no imaginary mode at its own wavevectors."]}, "run_times": {"this_property": ["r²SCAN relaxation in a fixed cell, 8 runs (4 atoms, 2,112 k-points): from 7 s (1 step) to 21 s (3 steps) on 16 vCPUs, summing to 1.7 min.", "r²SCAN DFPT Γ-point phonons with their ground state, 3 runs (4 atoms, 2,112 k-points): 3.4 to 5.3 min each on 16 vCPUs (AMD EPYC), summing to 13 min.", "Together these used 4.0 vCPU-hours."]}}